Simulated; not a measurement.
{"formula": "ThAu2In", "space_group": "Fm-3m", "property": "plasma frequency and Fermi velocity", "method": {"name": "r²SCAN", "program": "The DFT code and BoltzTraP2 26.3.1", "known_error": "In our tests on 28 metals, its plasma frequencies missed the measured ones by 13% in the median and were mostly too high, most of all in the magnets Fe and FeSn, at 1.7 and 2.6 times the measured."}, "notes": ["BoltzTraP2 interpolated the bands from 84 irreducible k-points. The sums over the Fermi surface are at 300 K, without spin–orbit coupling. The plasma frequency is Drude's, unscreened. All electrons are taken to have one mean free path λ, which isn't calculated. Correlations that make electrons heavier are left out."], "values": {"plasma_frequency_eV": 6.25, "rms_fermi_velocity_1e5_m_per_s": 8.67, "resistivity_times_mean_free_path_1e-16_ohm_m2": 11.6}, "structure": {"cell": {"a": 7.145}, "sites": [["Th", "4a", 0, 0, 0], ["Au", "8c", 0.25, 0.25, 0.25], ["In", "4b", 0.5, 0.5, 0.5]], "relaxed_in": "r²SCAN", "starting_structure": "a measured one from the Crystallography Open Database"}, "ground_state": {"method": "r²SCAN", "program": "dft", "energy_above_hull_meV_per_atom": 0, "magnetic_order": "none"}, "notes_on_the_results": {"notes": ["On their own k-mesh, these sums have 0.45 states per eV and atom at the Fermi level."]}, "run_times": {"this_property": ["r²SCAN single point with band energies, 3 runs (4 atoms, 8×8×8 k-mesh): from 8 s (bands at 35 k-points) to 12 s (bands at 320 k-points) on 4 vCPUs (AMD EPYC), summing to 29 s.", "BoltzTraP2, band interpolation and Boltzmann transport, 2 runs (4 atoms, 3 bands): 8 s (35 irreducible k-points) and 8 s (84 irreducible k-points) on 4 vCPUs (AMD EPYC).", "Together these used 3.0 vCPU-minutes."]}}